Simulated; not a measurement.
{"material": "amorphous Nb₀.₆Hf₀.₄O₁.₆₇N₀.₄₂ on InGaAs₂", "family": "amorphous insulators on silicon, germanium and other cubic channels", "design": {"channel": "InGaAs2", "host": "Nb", "guest": "Hf", "share": 0.4, "nitrogen": 0.2}, "what": "one periodic stack of amorphous Nb₀.₆Hf₀.₄O₁.₆₇N₀.₄₂ and InGaAs₂(001), with two interfaces", "formula": "Ga24Hf18In24Nb27As40N21O84", "method": "A stack is periodic, with two abrupt interfaces on InGaAs₂(001), and has no native oxide, interlayer, hydrogen or fixed charge. Both of the channel's faces end in Ga and In. The insulator has just enough extra anions to take the electrons of the faces' cut bonds. The channel is an unstrained, ordered cell of eight atoms, and not a random alloy. The insulator was melted and quenched between the faces by the learned potential PET-MAD, with every mass set to 25 u, under restraints that keep the channel whole, its back bonds free of anions, the anions apart and the film unpolarised. Then r²SCAN relaxed it for up to about eight steps at one k-point, with the channel's inner planes held, and lined up the two sides by the potentials at their atoms. The insulator's edges are medians over 6 cells of the glass alone, which PET-MAD quenched and r²SCAN relaxed. They are from PBE0 with 1/ε∞ of exact exchange, in one snapshot of PET-MAD's zero-point and 300 K vibrations. The channel's edges are HSE06's at r²SCAN's lattice, with the valence edge raised as spin–orbit coupling raises r²SCAN's. The code is our DFT code, but for the channel's lattice and spin–orbit shift and the glass's ε∞, which are VASP's.", "check_against_measurements": {"summary": "This method failed its check, against internal photoemission from one group on 12 channels and photoemission from seven groups on silicon. Between channels, a change in the insulator's conduction edge over the channel's valence edge was 0.68 eV off (root mean square), where 0.5 was allowed and predicting no change gives 0.70. A change of insulator was 0.69 eV off for electrons, against 0.64, and 0.87 for holes, against 0.92. Without silica, both were about twice as far off as predicting no change. Against internal photoemission, the conduction edges of insulators other than silica lay 0.5 eV too low on silicon, on average, and 0.5 eV too high on germanium. Barriers for holes were 0.7 eV too high on average, and Al₂O₃'s and HfO₂'s on silicon 0.9 to 2.3 eV too high. Nine of the alloy channels weren't compared, SiGe among them. The channel's gap, which the barrier for electrons subtracts, is unchecked, as are the density, the permittivity and the bonds.", "properties": {}}, "caveats": ["The potential feels no long-range field, and it sets where the ions near the interface end up, and so the interface's dipole. Melting eight pairs again in r²SCAN moved their mean barriers by up to 0.7 eV, and the standard errors leave that out.", "A stack has a gap if r²SCAN gives it over 0.3 eV at its one k-point. The others are averaged in, and the mean is unsound if they are the majority.", "By our own rule, a cell is partly crystallised if its cations' strongest Bragg peak is over half a perfect crystal's. Glassy ones have 0.15 to 0.4 of it, and some lie between.", "The hybrid's gaps of these glasses can miss those of real films by about 2 eV either way. Silica's is 9.9 eV against a measured 8.9 (Afanas'ev and Stesmans, 2000)."], "this_stack": {"electron_barrier_ev": 1.538, "hole_barrier_ev": 1.83, "r2scan_gap_at_one_k_point_ev": 1.482}, "mean_of_all_stacks": {"electron_barrier_ev": 1.334, "hole_barrier_ev": 2.033, "percent_with_a_gap": 100.0}, "partly_crystallised": false, "strongest_bragg_peak_of_the_cations": 0.312, "mean_atom_of_the_channel_faces": {"bonds_to_insulator_anions": 2.062, "bonds_to_insulator_cations": 0.188, "bonds_along_the_face": 0.0, "share_with_under_four_bonds": 0.125}, "largest_force_left_ev_angstrom": 0.174, "quench_ps": 13.8, "structure_from_learned_potential": {"lattice_angstrom": [[11.782, 0.0, 0.0], [0.0, 11.782, 0.0], [0.0, 0.0, 34.447]], "sites_fractional": [["Ga", 0.0094, 0.0207, 0.4141], ["In", 0.2858, 0.3027, 0.4297], ["Ga", 0.0001, 0.501, 0.4167], ["In", 0.2269, 0.7138, 0.4462], ["Ga", 0.5014, 0.9967, 0.4301], ["In", 0.7895, 0.3037, 0.4268], ["Ga", 0.4963, 0.5056, 0.4279], ["In", 0.7281, 0.6955, 0.4283], ["As", 0.126, 0.3743, 0.3818], ["As", 0.3852, 0.1316, 0.3904], ["As", 0.1273, 0.8683, 0.3904], ["As", 0.3751, 0.6369, 0.3889], ["As", 0.6143, 0.376, 0.3859], ["As", 0.8788, 0.1421, 0.3817], ["As", 0.6187, 0.8669, 0.3898], ["As", 0.8828, 0.6318, 0.3787], ["Ga", 0.0058, 0.2538, 0.3397], ["In", 0.2539, 0.0033, 0.3445], ["Ga", 0.0044, 0.7587, 0.3417], ["In", 0.2567, 0.5086, 0.3418], ["Ga", 0.5023, 0.2485, 0.3436], ["In", 0.7456, 0.9958, 0.3433], ["Ga", 0.4971, 0.7525, 0.3444], ["In", 0.7458, 0.4977, 0.3409], ["As", 0.1151, 0.125, 0.2993], ["As", 0.385, 0.375, 0.2993], ["As", 0.1151, 0.625, 0.2993], ["As", 0.385, 0.875, 0.2993], ["As", 0.6151, 0.125, 0.2993], ["As", 0.885, 0.375, 0.2993], ["As", 0.6151, 0.625, 0.2993], ["As", 0.885, 0.875, 0.2993], ["Ga", 0.0, 0.0, 0.2565], ["In", 0.25, 0.25, 0.2565], ["Ga", 0.0, 0.5, 0.2565], ["In", 0.25, 0.75, 0.2565], ["Ga", 0.5, 0.0, 0.2565], ["In", 0.75, 0.25, 0.2565], ["Ga", 0.5, 0.5, 0.2565], ["In", 0.75, 0.75, 0.2565], ["As", 0.1151, 0.375, 0.2138], ["As", 0.385, 0.125, 0.2138], ["As", 0.1151, 0.875, 0.2138], ["As", 0.385, 0.625, 0.2138], ["As", 0.6151, 0.375, 0.2138], ["As", 0.885, 0.125, 0.2138], ["As", 0.6151, 0.875, 0.2138], ["As", 0.885, 0.625, 0.2138], ["Ga", 0.0, 0.25, 0.171], ["In", 0.25, 0.0, 0.171], ["Ga", 0.0, 0.75, 0.171], ["In", 0.25, 0.5, 0.171], ["Ga", 0.5, 0.25, 0.171], ["In", 0.75, 0.0, 0.171], ["Ga", 0.5, 0.75, 0.171], ["In", 0.75, 0.5, 0.171], ["As", 0.1151, 0.125, 0.1283], ["As", 0.385, 0.375, 0.1283], ["As", 0.1151, 0.625, 0.1283], ["As", 0.385, 0.875, 0.1283], ["As", 0.6151, 0.125, 0.1283], ["As", 0.885, 0.375, 0.1283], ["As", 0.6151, 0.625, 0.1283], ["As", 0.885, 0.875, 0.1283], ["Ga", 0.0044, 0.9948, 0.0858], ["In", 0.2625, 0.238, 0.0849], ["Ga", 0.9998, 0.5024, 0.0884], ["In", 0.247, 0.7536, 0.084], ["Ga", 0.4911, 0.0058, 0.0846], ["In", 0.7409, 0.2576, 0.0853], ["Ga", 0.5002, 0.4985, 0.0844], ["In", 0.7417, 0.7571, 0.0874], ["As", 0.1324, 0.383, 0.049], ["As", 0.3814, 0.1183, 0.0344], ["As", 0.1142, 0.8798, 0.0386], ["As", 0.3805, 0.619, 0.0429], ["As", 0.6029, 0.37, 0.0369], ["As", 0.8809, 0.1209, 0.0451], ["As", 0.6013, 0.8747, 0.0443], ["As", 0.8741, 0.6242, 0.0497], ["Ga", 0.9815, 0.2811, 0.0203], ["In", 0.2513, 0.9873, 0.9859], ["Ga", 0.9956, 0.7338, 0.0062], ["In", 0.2236, 0.5275, 0.9971], ["Ga", 0.4974, 0.2387, 0.9861], ["In", 0.7105, 0.0279, 0.0075], ["Ga", 0.4749, 0.7591, 0.0011], ["In", 0.7653, 0.4837, 0.0046], ["N", 0.4106, 0.3222, 0.9487], ["O", 0.0112, 0.0666, 0.4655], ["Hf", 0.3836, 0.7806, 0.7125], ["Nb", 0.6793, 0.1248, 0.505], ["Hf", 0.8236, 0.8428, 0.741], ["O", 0.742, 0.5344, 0.5487], ["O", 0.8283, 0.5082, 0.6965], ["Hf", 0.8131, 0.3015, 0.7891], ["O", 0.4278, 0.8026, 0.903], ["Hf", 0.9035, 0.5435, 0.5649], ["Nb", 0.9972, 0.4927, 0.9509], ["O", 0.8854, 0.1427, 0.8342], ["O", 0.9822, 0.5857, 0.9042], ["O", 0.1187, 0.7917, 0.615], ["Nb", 0.5006, 0.7166, 0.7914], ["O", 0.1387, 0.4024, 0.9487], ["N", 0.0405, 0.6537, 0.6927], ["O", 0.3266, 0.468, 0.8107], ["O", 0.4798, 0.0878, 0.7367], ["Hf", 0.5619, 0.6878, 0.9067], ["O", 0.7345, 0.4304, 0.7664], ["Hf", 0.3312, 0.3107, 0.8282], ["Nb", 0.1048, 0.3798, 0.6165], ["O", 0.9196, 0.7906, 0.9633], ["O", 0.3022, 0.4114, 0.883], ["O", 0.5589, 0.695, 0.9622], ["Hf", 0.586, 0.0145, 0.7701], ["O", 0.8819, 0.3889, 0.9015], ["O", 0.552, 0.0462, 0.8286], ["O", 0.8032, 0.0286, 0.5227], ["N", 0.1399, 0.5514, 0.6246], ["N", 0.8182, 0.8547, 0.8062], ["N", 0.7407, 0.7228, 0.8999], ["O", 0.6295, 0.1778, 0.8836], ["O", 0.767, 0.2284, 0.4806], ["O", 0.0502, 0.3906, 0.6701], ["O", 0.1082, 0.2905, 0.5619], ["O", 0.195, 0.2491, 0.636], ["O", 0.111, 0.5243, 0.8392], ["N", 0.6277, 0.1496, 0.9686], ["O", 0.8857, 0.6173, 0.6241], ["Hf", 0.2899, 0.5723, 0.8531], ["O", 0.0726, 0.0048, 0.8562], ["Hf", 0.9902, 0.4845, 0.7113], ["O", 0.3896, 0.238, 0.6833], ["O", 0.5091, 0.8686, 0.6844], ["N", 0.0545, 0.5961, 0.9854], ["Nb", 0.2205, 0.3225, 0.5278], ["O", 0.568, 0.9813, 0.9074], ["O", 0.3385, 0.9677, 0.8618], ["Nb", 0.7407, 0.7374, 0.8326], ["O", 0.6584, 0.6937, 0.6372], ["O", 0.9421, 0.3546, 0.828], ["Nb", 0.6475, 0.6286, 0.5089], ["N", 0.6902, 0.7295, 0.7206], ["O", 0.8004, 0.68, 0.4884], ["O", 0.3755, 0.6904, 0.8225], ["O", 0.954, 0.8166, 0.8786], ["Nb", 0.7356, 0.5823, 0.7462], ["N", 0.4763, 0.335, 0.5903], ["O", 0.227, 0.1289, 0.9436], ["N", 0.5219, 0.0244, 0.538], ["O", 0.9596, 0.4121, 0.5956], ["O", 0.172, 0.3039, 0.8011], ["Nb", 0.4933, 0.9271, 0.8655], ["O", 0.8492, 0.6144, 0.8442], ["O", 0.6021, 0.0774, 0.4611], ["O", 0.4223, 0.9166, 0.4682], ["Hf", 0.9139, 0.9719, 0.8418], ["O", 0.3562, 0.6333, 0.5795], ["N", 0.1932, 0.9086, 0.9313], ["Hf", 0.0858, 0.7281, 0.7484], ["O", 0.6832, 0.1762, 0.786], ["O", 0.364, 0.8445, 0.9783], ["Nb", 0.3839, 0.5782, 0.5279], ["Nb", 0.4497, 0.8821, 0.5207], ["N", 0.6556, 0.6451, 0.7947], ["Nb", 0.0466, 0.6825, 0.8591], ["Hf", 0.2454, 0.2855, 0.923], ["Nb", 0.5966, 0.2226, 0.8323], ["O", 0.2323, 0.7958, 0.7359], ["O", 0.7925, 0.8845, 0.6796], ["N", 0.3946, 0.4464, 0.6538], ["Hf", 0.9814, 0.6713, 0.4936], ["N", 0.5292, 0.5064, 0.5301], ["O", 0.4915, 0.3325, 0.8573], ["Nb", 0.839, 0.8363, 0.9206], ["O", 0.6862, 0.4294, 0.6138], ["Hf", 0.4754, 0.4221, 0.9049], ["Nb", 0.3517, 0.2843, 0.6325], ["Nb", 0.4537, 0.5255, 0.7007], ["Nb", 0.0685, 0.4182, 0.7984], ["O", 0.7241, 0.9758, 0.7446], ["Nb", 0.3088, 0.5647, 0.6278], ["O", 0.2708, 0.6421, 0.9543], ["O", 0.2807, 0.196, 0.8715], ["N", 0.5803, 0.7938, 0.8474], ["O", 0.4151, 0.411, 0.7346], ["O", 0.3574, 0.679, 0.4887], ["Nb", 0.9499, 0.9816, 0.5057], ["O", 0.9882, 0.859, 0.7402], ["N", 0.4496, 0.6502, 0.7436], ["O", 0.0555, 0.9564, 0.5455], ["N", 0.1895, 0.7065, 0.8798], ["O", 0.9332, 0.8497, 0.4815], ["O", 0.179, 0.2835, 0.4791], ["O", 0.4272, 0.582, 0.8915], ["N", 0.6048, 0.5906, 0.4568], ["Nb", 0.4766, 0.2506, 0.7302], ["O", 0.307, 0.8624, 0.5475], ["O", 0.914, 0.377, 0.9865], ["Hf", 0.7339, 0.5472, 0.6491], ["O", 0.4903, 0.8662, 0.7708], ["O", 0.757, 0.9503, 0.9533], ["Nb", 0.281, 0.776, 0.9267], ["N", 0.5557, 0.7557, 0.5247], ["O", 0.614, 0.5285, 0.6954], ["O", 0.6289, 0.5127, 0.9038], ["N", 0.6183, 0.2381, 0.5423], ["O", 0.828, 0.5483, 0.9533], ["O", 0.9911, 0.7019, 0.5549], ["O", 0.4086, 0.1386, 0.6105], ["O", 0.6122, 0.2802, 0.7154], ["O", 0.1383, 0.7546, 0.5009], ["Nb", 0.6018, 0.3925, 0.5666], ["O", 0.0701, 0.2341, 0.8945], ["O", 0.266, 0.4051, 0.5965], ["Hf", 0.2046, 0.038, 0.8887], ["O", 0.3421, 0.2154, 0.5325], ["Nb", 0.6968, 0.0883, 0.9233], ["O", 0.0634, 0.7306, 0.8079], ["O", 0.8412, 0.1672, 0.9166], ["O", 0.8865, 0.4346, 0.4424], ["O", 0.9746, 0.5178, 0.5155], ["O", 0.8032, 0.9692, 0.8844], ["Nb", 0.6566, 0.8093, 0.6752], ["Hf", 0.1416, 0.8152, 0.5558], ["N", 0.3556, 0.6563, 0.6715], ["O", 0.9566, 0.3652, 0.7562], ["O", 0.0737, 0.6127, 0.4467], ["O", 0.3935, 0.4188, 0.4538], ["Hf", 0.801, 0.5398, 0.8954], ["O", 0.8743, 0.6467, 0.7558], ["O", 0.0939, 0.534, 0.7585], ["Nb", 0.4697, 0.1666, 0.5609], ["Nb", 0.9257, 0.2489, 0.8786], ["Nb", 0.0375, 0.672, 0.639], ["O", 0.4584, 0.245, 0.7937], ["O", 0.2601, 0.4792, 0.5229], ["O", 0.7177, 0.3272, 0.8368]]}, "structure_after_r2scan": {"lattice_angstrom": [[11.782, 0.0, 0.0], [0.0, 11.782, 0.0], [0.0, 0.0, 34.447]], "sites_fractional": [["Ga", 0.0105, 0.0127, 0.4137], ["In", 0.2883, 0.2955, 0.4337], ["Ga", 0.9988, 0.4924, 0.4147], ["In", 0.2278, 0.7015, 0.4453], ["Ga", 0.5029, 0.9826, 0.43], ["In", 0.7883, 0.2918, 0.4272], ["Ga", 0.4987, 0.5027, 0.4273], ["In", 0.7354, 0.6869, 0.4293], ["As", 0.1305, 0.3655, 0.3832], ["As", 0.3886, 0.1278, 0.3919], ["As", 0.1272, 0.8607, 0.3902], ["As", 0.3758, 0.6325, 0.3884], ["As", 0.6122, 0.3675, 0.3867], ["As", 0.8807, 0.1362, 0.3814], ["As", 0.6219, 0.8573, 0.3895], ["As", 0.8849, 0.6287, 0.3777], ["Ga", 0.0057, 0.2516, 0.3401], ["In", 0.2525, 0.0021, 0.3456], ["Ga", 0.004, 0.7577, 0.3412], ["In", 0.2542, 0.5048, 0.3422], ["Ga", 0.5, 0.2453, 0.3435], ["In", 0.7438, 0.9928, 0.3437], ["Ga", 0.4977, 0.7496, 0.3439], ["In", 0.743, 0.4946, 0.342], ["As", 0.1151, 0.125, 0.2993], ["As", 0.385, 0.375, 0.2993], ["As", 0.1151, 0.625, 0.2993], ["As", 0.385, 0.875, 0.2993], ["As", 0.6151, 0.125, 0.2993], ["As", 0.885, 0.375, 0.2993], ["As", 0.6151, 0.625, 0.2993], ["As", 0.885, 0.875, 0.2993], ["Ga", 0.0, 0.0, 0.2565], ["In", 0.25, 0.25, 0.2565], ["Ga", 0.0, 0.5, 0.2565], ["In", 0.25, 0.75, 0.2565], ["Ga", 0.5, 0.0, 0.2565], ["In", 0.75, 0.25, 0.2565], ["Ga", 0.5, 0.5, 0.2565], ["In", 0.75, 0.75, 0.2565], ["As", 0.1151, 0.375, 0.2138], ["As", 0.385, 0.125, 0.2138], ["As", 0.1151, 0.875, 0.2138], ["As", 0.385, 0.625, 0.2138], ["As", 0.6151, 0.375, 0.2138], ["As", 0.885, 0.125, 0.2138], ["As", 0.6151, 0.875, 0.2138], ["As", 0.885, 0.625, 0.2138], ["Ga", 0.0, 0.25, 0.171], ["In", 0.25, 0.0, 0.171], ["Ga", 0.0, 0.75, 0.171], ["In", 0.25, 0.5, 0.171], ["Ga", 0.5, 0.25, 0.171], ["In", 0.75, 0.0, 0.171], ["Ga", 0.5, 0.75, 0.171], ["In", 0.75, 0.5, 0.171], ["As", 0.1151, 0.125, 0.1283], ["As", 0.385, 0.375, 0.1283], ["As", 0.1151, 0.625, 0.1283], ["As", 0.385, 0.875, 0.1283], ["As", 0.6151, 0.125, 0.1283], ["As", 0.885, 0.375, 0.1283], ["As", 0.6151, 0.625, 0.1283], ["As", 0.885, 0.875, 0.1283], ["Ga", 0.0053, 0.9941, 0.0851], ["In", 0.2628, 0.2379, 0.0843], ["Ga", 0.0003, 0.5023, 0.0877], ["In", 0.2477, 0.7534, 0.0833], ["Ga", 0.492, 0.0053, 0.0834], ["In", 0.7429, 0.2554, 0.0844], ["Ga", 0.5014, 0.4979, 0.0838], ["In", 0.7421, 0.7565, 0.0868], ["As", 0.1359, 0.3855, 0.0479], ["As", 0.3818, 0.1181, 0.0331], ["As", 0.1147, 0.8788, 0.0371], ["As", 0.3842, 0.6213, 0.042], ["As", 0.605, 0.3691, 0.0357], ["As", 0.8837, 0.1199, 0.0435], ["As", 0.6027, 0.874, 0.0427], ["As", 0.8755, 0.6246, 0.0486], ["Ga", 0.9869, 0.28, 0.019], ["In", 0.2528, 0.9845, 0.9837], ["Ga", 0.9957, 0.7326, 0.004], ["In", 0.2279, 0.5309, 0.996], ["Ga", 0.5, 0.2376, 0.9843], ["In", 0.7155, 0.0244, 0.0053], ["Ga", 0.4764, 0.7608, 0.9982], ["In", 0.7713, 0.4805, 0.0037], ["N", 0.4177, 0.3187, 0.945], ["O", 0.0137, 0.0487, 0.4654], ["Hf", 0.3754, 0.756, 0.7007], ["Nb", 0.6866, 0.1034, 0.5037], ["Hf", 0.828, 0.8463, 0.7349], ["O", 0.7474, 0.5166, 0.5478], ["O", 0.8316, 0.4882, 0.6962], ["Hf", 0.8319, 0.2876, 0.7903], ["O", 0.4312, 0.7988, 0.9], ["Hf", 0.9091, 0.5147, 0.5637], ["Nb", 0.0043, 0.4917, 0.9493], ["O", 0.8936, 0.1408, 0.83], ["O", 0.9861, 0.5895, 0.9039], ["O", 0.1324, 0.7616, 0.6133], ["Nb", 0.5101, 0.7049, 0.7845], ["O", 0.1445, 0.4008, 0.9466], ["N", 0.0472, 0.6265, 0.6891], ["O", 0.2799, 0.4512, 0.806], ["O", 0.4963, 0.0752, 0.736], ["Hf", 0.5638, 0.6841, 0.9045], ["O", 0.7478, 0.4184, 0.7676], ["Hf", 0.3295, 0.2985, 0.8257], ["Nb", 0.1044, 0.3452, 0.6153], ["O", 0.9218, 0.7929, 0.9611], ["O", 0.3084, 0.4039, 0.8791], ["O", 0.5606, 0.6938, 0.96], ["Hf", 0.6065, 0.0122, 0.77], ["O", 0.8948, 0.3898, 0.8999], ["O", 0.561, 0.0458, 0.8279], ["O", 0.8082, 0.0035, 0.5202], ["N", 0.1426, 0.5167, 0.6193], ["N", 0.8211, 0.8495, 0.802], ["N", 0.7449, 0.7211, 0.8982], ["O", 0.6114, 0.185, 0.8845], ["O", 0.775, 0.2074, 0.4795], ["O", 0.0478, 0.3654, 0.668], ["O", 0.1057, 0.2413, 0.5631], ["O", 0.1985, 0.2201, 0.6371], ["O", 0.107, 0.5203, 0.8396], ["N", 0.6297, 0.1468, 0.9673], ["O", 0.8936, 0.5882, 0.622], ["Hf", 0.2898, 0.5654, 0.8508], ["O", 0.0772, 0.9995, 0.853], ["Hf", 0.9952, 0.4602, 0.7104], ["O", 0.3909, 0.2165, 0.6833], ["O", 0.5125, 0.8417, 0.6805], ["N", 0.0578, 0.5951, 0.9843], ["Nb", 0.218, 0.2792, 0.5297], ["O", 0.5721, 0.9773, 0.9041], ["O", 0.3413, 0.9616, 0.8588], ["Nb", 0.7443, 0.7354, 0.8304], ["O", 0.6719, 0.6732, 0.6333], ["O", 0.9579, 0.3509, 0.8273], ["Nb", 0.6523, 0.6082, 0.5088], ["N", 0.7123, 0.7128, 0.7176], ["O", 0.8063, 0.6594, 0.4877], ["O", 0.3908, 0.6593, 0.8167], ["O", 0.9563, 0.8137, 0.8749], ["Nb", 0.7567, 0.5672, 0.7468], ["N", 0.48, 0.3134, 0.5887], ["O", 0.2357, 0.1252, 0.9415], ["N", 0.5313, 0.0019, 0.5366], ["O", 0.9624, 0.3781, 0.5922], ["O", 0.1732, 0.2713, 0.8002], ["Nb", 0.498, 0.9222, 0.8619], ["O", 0.8538, 0.6137, 0.8431], ["O", 0.6061, 0.0625, 0.4598], ["O", 0.4284, 0.8954, 0.4673], ["Hf", 0.9182, 0.9678, 0.8384], ["O", 0.3531, 0.5811, 0.5686], ["N", 0.1943, 0.9053, 0.9283], ["Hf", 0.087, 0.7072, 0.7445], ["O", 0.6883, 0.1745, 0.7857], ["O", 0.3674, 0.8471, 0.9751], ["Nb", 0.3807, 0.5238, 0.5151], ["Nb", 0.4586, 0.8593, 0.5196], ["N", 0.6634, 0.6387, 0.7918], ["Nb", 0.0493, 0.6786, 0.8563], ["Hf", 0.2534, 0.2817, 0.9216], ["Nb", 0.6007, 0.2237, 0.8314], ["O", 0.2332, 0.7718, 0.7302], ["O", 0.7842, 0.8805, 0.6755], ["N", 0.3924, 0.4197, 0.6502], ["Hf", 0.9857, 0.6494, 0.4936], ["N", 0.5376, 0.4808, 0.5265], ["O", 0.4979, 0.347, 0.849], ["Nb", 0.8418, 0.8366, 0.9177], ["O", 0.6938, 0.4074, 0.6117], ["Hf", 0.4836, 0.4184, 0.9008], ["Nb", 0.3548, 0.2553, 0.6318], ["Nb", 0.4526, 0.5059, 0.6962], ["Nb", 0.0952, 0.408, 0.7973], ["O", 0.7464, 0.9874, 0.7425], ["Nb", 0.3108, 0.5309, 0.6192], ["O", 0.2736, 0.6448, 0.953], ["O", 0.2888, 0.1901, 0.87], ["N", 0.5857, 0.7875, 0.8463], ["O", 0.4141, 0.3977, 0.7323], ["O", 0.3586, 0.6494, 0.4857], ["Nb", 0.9562, 0.9574, 0.5045], ["O", 0.9918, 0.8384, 0.7336], ["N", 0.4571, 0.6446, 0.7349], ["O", 0.0618, 0.9288, 0.5441], ["N", 0.1965, 0.7019, 0.876], ["O", 0.9399, 0.8281, 0.4784], ["O", 0.1865, 0.2391, 0.4795], ["O", 0.4278, 0.5762, 0.8903], ["N", 0.6102, 0.5812, 0.4553], ["Nb", 0.4811, 0.2363, 0.7292], ["O", 0.3176, 0.836, 0.5468], ["O", 0.9181, 0.3753, 0.9855], ["Hf", 0.7385, 0.5242, 0.6477], ["O", 0.5193, 0.86, 0.7731], ["O", 0.7591, 0.9532, 0.9501], ["Nb", 0.283, 0.7741, 0.9231], ["N", 0.5686, 0.7409, 0.5235], ["O", 0.6096, 0.509, 0.6888], ["O", 0.6341, 0.5095, 0.9012], ["N", 0.6263, 0.2164, 0.5411], ["O", 0.832, 0.5449, 0.952], ["O", 0.0007, 0.6736, 0.5543], ["O", 0.4202, 0.114, 0.6109], ["O", 0.6133, 0.2733, 0.7132], ["O", 0.1442, 0.7338, 0.4998], ["Nb", 0.6055, 0.3701, 0.5651], ["O", 0.0739, 0.2234, 0.8933], ["O", 0.264, 0.364, 0.5917], ["Hf", 0.2085, 0.0341, 0.8856], ["O", 0.3506, 0.1853, 0.5331], ["Nb", 0.6934, 0.0901, 0.9209], ["O", 0.0684, 0.7199, 0.8046], ["O", 0.8338, 0.1707, 0.9113], ["O", 0.88, 0.4293, 0.4388], ["O", 0.9756, 0.4933, 0.5132], ["O", 0.8086, 0.9684, 0.8808], ["Nb", 0.6615, 0.7858, 0.6719], ["Hf", 0.1529, 0.7908, 0.5545], ["N", 0.3538, 0.6312, 0.6618], ["O", 0.9718, 0.3472, 0.7562], ["O", 0.0762, 0.5985, 0.4455], ["O", 0.3936, 0.4241, 0.4589], ["Hf", 0.8066, 0.5387, 0.8943], ["O", 0.8985, 0.6138, 0.7565], ["O", 0.1091, 0.5148, 0.7546], ["Nb", 0.4815, 0.1416, 0.5609], ["Nb", 0.9322, 0.2498, 0.8762], ["Nb", 0.0468, 0.6422, 0.6355], ["O", 0.4591, 0.236, 0.7915], ["O", 0.2466, 0.4344, 0.5189], ["O", 0.7326, 0.315, 0.8384]]}, "definitions": "The barrier for holes is the channel's valence edge less the insulator's, and that for electrons is the insulator's conduction edge less the channel's. By our own rule, the glass's valence edge passes over one filled level for every 20 anions, which in oxides usually puts it 0.2 to 0.7 eV under the highest, and with nitrogen can put it further. Its conduction edge passes over up to as many empty levels that are spread over fewer than ten atoms.", "run_times": ["r²SCAN and HSE06 on the channel's crystal in our DFT code (8 atoms): 279 s on 16 vCPUs (AMD EPYC).", "melt, quench and vibrations of the glass with PET-MAD, 6 runs (102 atoms): 808 to 2,005 s each on 4 vCPUs (AMD EPYC, Intel Xeon).", "r²SCAN relaxation of the glass in our DFT code, 6 runs (102 atoms): 357 to 1,742 s each on 16 vCPUs (Intel Xeon).", "levels of the glass in our DFT code, once with HSE06 and twice with dielectric-dependent PBE0, 6 runs (102 atoms): 383 to 773 s each on 16 vCPUs (Intel Xeon).", "melt and quench of the insulator on the channel with PET-MAD, 10 runs (238 atoms): 601 to 1,536 s each on 16 vCPUs (AMD EPYC, Intel Xeon).", "r²SCAN relaxation of the stack in our DFT code, 10 runs (238 atoms): 359 to 952 s each on 16 vCPUs (Intel Xeon)."]}